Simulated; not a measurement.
{"formula": "SrAg2GeS4", "space_group": "I222", "property": "band gap under pressure", "method": {"name": "r²SCAN, from cells of slightly less and more volume with the shape and atoms relaxed, at 0 K", "program": "dft", "known_error": "In our tests of r²SCAN on nine mostly stiff crystals without moments, the gap's dE/d ln V was on average 1.0 eV from the measured one and its dE/dP 7 meV per GPa, though a soft crystal's error per GPa can be many times that."}, "notes": ["The remaining notes are on the crystal's structure and ground state.", "r²SCAN puts Cu's and Ag's filled d levels too high, so such a compound's gap is typically 0.6 to 1.1 eV too narrow, and can close."], "caution": "Some of these results are doubtful; see the notes after them.", "structure": {"cell": {"a": 6.799, "b": 6.93, "c": 7.682}, "sites": [["Ag", "4i", 0, 0, 0.3013], ["Sr", "2b", 0.5, 0, 0], ["Ge", "2d", 0, 0.5, 0], ["S", "8k", 0.189, 0.3126, 0.8355]], "relaxed_in": "r²SCAN", "starting_structure": "a calculated one, made by putting other elements into a structure from the Materials Project or the Crystallography Open Database and relaxing it with the learned potential PET-OMat"}, "values": {"gap_slope_with_pressure_meV_per_GPa": -18.1, "gap_slope_with_log_volume_eV": 0.81, "least_direct_gap_slope_with_log_volume_eV": 1.71, "hydrostatic_bulk_modulus_GPa": 45.0}, "ground_state": {"method": "r²SCAN", "program": "dft", "energy_above_hull_meV_per_atom": 0, "band_gap_eV": 0.85, "magnetic_order": "none"}, "notes_on_the_results": {"notes": ["With 2% less and more volume (steps of 0.02 in ln V), and the shape and atoms relaxed, the pressure changes by +0.95 and −0.85 GPa, which is a bulk modulus of 45.0 GPa. Each 1% of volume changes a by 0.03%, b by 0.48% and c by 0.49%.", "The r²SCAN gap changes by −14 meV when squeezed and by +19 meV when stretched, so dE/d ln V is 0.81 eV and dE/dP is −18.1 meV per GPa.", "The least direct gap changes by −32 meV when squeezed and by +37 meV when stretched, so its dE/d ln V is 1.71 eV and its dE/dP is −37.9 meV per GPa.", "A slope of under 1 eV in the volume is within the method's error, so even its sign is unsure."]}, "run_times": {"this_property": ["r²SCAN relaxation in a fixed cell, 6 runs (8 atoms, 6×6×6 k-mesh): from 9 s (1 step) to 16 s (5 steps) on 16 vCPUs (AMD EPYC), summing to 79 s.", "r²SCAN single point with band energies, 3 runs (8 atoms, 5×5×5 k-mesh, bands at 43 k-points): 18 to 19 s each on 4 vCPUs (AMD EPYC), summing to 55 s.", "Together these used 25 vCPU-minutes."]}}